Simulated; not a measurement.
{"formula": "Sr3C3Te", "space_group": "P-6m2", "property": "Pockels effect", "method": {"name": "r²SCAN perturbation theory for χ⁽²⁾, the Raman tensors, the Born charges and the vibrations at Γ, in a clamped cell at 0 K and at low optical frequency", "program": "The DFT code, with our own scripts for combining those by Veithen, Gonze and Ghosez's formula", "known_error": "In our tests on three crystals whose gaps in r²SCAN are under 1.5 eV, CdSe's r was 0.9 times the measured one, GaAs's 1.4 times, and CuCl's had the wrong sign."}, "notes": ["r is in Voigt's notation, with x along a and z along c. Symmetry gives the entries that aren't listed, and all change sign in the inverted crystal.", "Each largest value is over all polarisations of the light and directions of the field. The field's sense, which isn't given, is the one that makes r positive, and its parts' signs follow that.", "A field E changes the refractive index n by −n³rE/2.", "The values leave out spin–orbit coupling.", "The remaining notes are on the crystal's structure and ground state.", "The gap in r²SCAN is typically 20 to 30% too narrow, by our tests.", "With spin–orbit coupling a gap in r²SCAN is usually too narrow, so it needn't be nearer the real one than the gap without."], "structure": {"cell": {"a": 4.425, "c": 10.023}, "sites": [["Sr", "1a", 0, 0, 0], ["Sr", "2h", "1/3", "2/3", 0.2923], ["C", "1e", "2/3", "1/3", 0], ["C", "2i", "2/3", "1/3", 0.1332], ["Te", "1b", 0, 0, 0.5]], "relaxed_in": "r²SCAN", "starting_structure": "a calculated one from the Open Quantum Materials Database"}, "values": {"largest_r_pm_per_V": 2.54, "largest_n3r_pm_per_V": 26.5, "largest_n3r_over_the_permittivity_along_the_field_pm_per_V": 2.03, "of_the_largest_r": {"light_polarised": "along a", "field": "at θ = 90° from z and φ = 90° from x", "electrons_part_pm_per_V": 1.85, "ions_part_pm_per_V": 0.69, "clamped_permittivity_along_the_field": 13.1, "vibrations_that_give_most": [{"frequency_cm-1": 107, "part_pm_per_V": 1.13, "kinetic_energy": "52% on Sr and 47% on Te"}, {"frequency_cm-1": 73, "part_pm_per_V": -0.69, "kinetic_energy": "60% on Sr, 23% on Te and 17% on C"}, {"frequency_cm-1": 276, "part_pm_per_V": 0.24, "kinetic_energy": "75% on C and 25% on Sr"}]}, "r_pm_per_V": {"r22": 2.54}, "electrons_parts_pm_per_V": {"r22": 1.85}, "ions_parts_pm_per_V": {"r22": 0.69}, "refractive_indices_for_light_polarised": {"across c": 2.185, "along c": 2.58}}, "ground_state": {"method": "r²SCAN", "program": "dft", "energy_above_hull_meV_per_atom": 87, "magnetic_order": "none"}, "notes_on_the_results": {"notes": ["The electrons' response keeps r²SCAN's own gap, which is about 1.4 eV on its k-mesh, though a mesh can miss the band edges. The cell is clamped, as above its acoustic resonances, so the part that a piezoelectric strain adds is left out.", "The product n³r is largest for about the same light and field as r.", "The ratio of n³r to the clamped permittivity along the field is largest for about the same light and field as r."]}, "run_times": {"this_property": ["r²SCAN DFPT Raman tensors and χ⁽²⁾ with their ground state (7 atoms, 75 k-points, 324-point k-mesh for the density and further k-points of its own for the field's response): 49 s on 16 vCPUs (Intel Xeon).", "r²SCAN DFPT Γ-point phonons, permittivity and Born charges with their ground state (7 atoms, 108 k-points, further k-points of its own for the field's response): 22 s on 16 vCPUs (Intel Xeon).", "Together these used 19 vCPU-minutes."]}}